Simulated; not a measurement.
{"material": "amorphous SiO₂/largely crystalline HfO₂ with an oxide layer of 50% Ca and 50% U", "family": "dipole layers between amorphous silica and largely crystalline hafnia", "design": {"dopant": "U", "codopant": "Ca", "share": 50}, "added_cations_1e14_per_cm2": {"Ca": 3.63, "U": 3.63}, "method": "Learned potentials made this structure. NEP89 quenched the two films, and PET-MAD relaxed them, and then, with every mass set to 25 u, melted the middle of the stack at 5000 K, held it at 3200 K for 4.5 ps, cooled it to 1400 K in 9 ps and then to 100 K, and relaxed it. r²SCAN at 500 eV (PAW, Γ point, dipole correction) then relaxed it for up to 12 steps, towards 0.12 eV/Å. Atoms tagged 0 stayed where the potentials put them, and those tagged 2 moved as one body. The undoped stacks' and crystalline oxides' values were calculated beforehand in the DFT code, with the same PAW files. A threshold shift is the vacuum step of a blank, which is the same stack with a layer of HfO₂, less this stack's.", "check_against_measurements": "This method missed its check: for six elements, differences between mean shifts were 0.32 V off, where 0.25 was allowed and predicting no change gives 0.44. That supports a large change's direction, and not its size. The other quantities are unchecked. No measured shift was compared for Ca. No measured shift was compared for U.", "limits": "There is no silicon channel, gate metal or fixed charge, and the layer was put at the interface by hand. The potentials have no explicit long-range electrostatics. PET-MAD's energies favour large dipoles more than r²SCAN's do, so it probably exaggerates differences between layers. The slab's free faces can set its gap. The melt's height is fixed by an assumed volume for each oxide, which the added thickness mostly repeats.", "note": "This is one small glass. Its step scatters from glass to glass by 0.6 to 1.2 V, depending on the layer, so only the mean of many is a prediction. A state's shares are as the DFT code divides it among the atoms, and another division would give other shares.", "zero_of_the_shifts": "The blank only adds HfO₂ to HfO₂, which should shift nothing, yet its vacuum step lies 0.26 ± 0.05 V from that of the stack with no layer, for an unknown cause. So the zero of these shifts is unsure by about that much, and those from the blank were mostly more negative than the measured ones.", "threshold_shift_of_all_cells_V": {"mean": -0.321, "standard_error": 0.074, "cells": 124, "mean_from_the_stack_with_no_layer": -0.041}, "r2SCAN": {"vacuum_step_hafnia_less_silica_eV": -1.199, "slab_gap_eV": 1.484, "highest_filled_state_shares": {"O": 0.95, "Si": 0.0, "Hf": 0.04, "Ca": 0.0, "U": 0.0}, "lowest_empty_state_shares": {"O": 0.11, "Si": 0.0, "Hf": 0.0, "Ca": 0.0, "U": 0.89}, "threshold_shift_V": -0.301, "largest_force_left_eV_per_angstrom": 0.115, "dopants": {"Ca": {"effective_coordination_number": 5.16, "oxygen_bond_angstrom": 2.359, "share_of_its_oxygens_on_Si": 0.35, "share_of_its_oxygens_on_Hf": 0.61}, "U": {"effective_coordination_number": 4.18, "oxygen_bond_angstrom": 1.986, "share_of_its_oxygens_on_Si": 0.31, "share_of_its_oxygens_on_Hf": 0.38}}, "Si_O_Si_bridges": 40, "oxygens_on_one_Si": 16, "O_O_bonds": 0}, "structure_from_the_learned_potentials": {"cell_angstrom": [10.5, 10.5, 30.0], "elements": "O Si O O O O Si O O O Si O O O Si O O Si O Si O Si O O O Si O Si Si O Si Si O O O O Si O O O O O Si O O O O O Si Si Si Si O O O O O O O O Si O O Si Si Si O O Si O Si O O Hf O Hf Hf Hf Hf O Hf O Hf Hf O O Hf O Hf O Hf O Hf O O Hf O O O Hf O Hf O O O O O O O O O O Hf O O O O O O O O O O O Hf Hf Hf O Hf O O Hf O O O O Hf O Hf O Hf O O O Ca U O U O O O U O O O Ca O Ca O U O O Ca O O O O O", "tags": "010100001001101001000101011101000010001111011110110101011011111010010011112211221221121212112222111112212221122121222111122212211112121112222121111111111111111111111111", "positions_angstrom": [[2.121, 7.28, 5.472], [6.553, 8.682, 10.156], [10.264, 1.556, 8.207], [3.847, 9.046, 14.566], [2.691, 8.242, 7.961], [8.355, 8.876, 7.026], [4.831, 10.38, 6.356], [0.05, 10.174, 6.246], [4.2, 0.363, 12.634], [6.27, 8.581, 8.594], [0.687, 0.964, 6.983], [9.974, 9.455, 12.23], [1.361, 2.381, 10.158], [10.127, 7.461, 5.843], [0.821, 6.075, 11.388], [0.096, 8.623, 8.259], [5.405, 4.219, 6.622], [6.093, 5.665, 10.25], [1.073, 3.748, 7.812], [0.381, 2.865, 8.966], [3.674, 9.359, 5.777], [8.839, 4.493, 10.818], [3.021, 3.514, 5.949], [8.588, 2.1, 14.424], [0.8, 4.905, 5.488], [5.062, 5.643, 13.014], [1.031, 2.478, 17.279], [3.208, 1.355, 13.552], [0.868, 6.426, 6.056], [5.175, 5.122, 11.48], [1.425, 3.586, 6.236], [3.498, 0.993, 8.578], [4.831, 1.484, 5.882], [4.603, 10.494, 7.948], [5.386, 9.49, 10.955], [6.742, 6.724, 6.865], [9.913, 8.779, 6.797], [4.023, 2.496, 8.18], [3.575, 0.829, 10.15], [2.752, 9.073, 11.277], [8.298, 1.009, 12.054], [4.16, 2.158, 14.529], [6.857, 8.356, 7.108], [8.414, 3.638, 12.141], [5.128, 7.255, 13.052], [9.689, 3.657, 9.721], [6.186, 4.99, 14.015], [1.055, 6.288, 7.674], [2.361, 3.302, 17.51], [8.964, 2.267, 12.817], [1.317, 7.613, 8.564], [7.348, 1.476, 15.419], [0.813, 2.128, 5.834], [7.436, 9.131, 12.914], [2.126, 0.716, 7.726], [6.539, 7.158, 10.666], [3.018, 4.06, 16.231], [6.137, 9.443, 6.112], [7.942, 9.442, 10.429], [1.29, 6.99, 10.101], [3.888, 10.118, 11.162], [0.07, 2.396, 12.556], [0.519, 4.785, 14.838], [5.452, 5.758, 7.235], [8.532, 9.896, 11.883], [3.242, 7.932, 6.444], [4.287, 6.706, 6.628], [8.133, 4.987, 17.003], [4.372, 2.923, 6.637], [5.309, 5.519, 8.842], [1.336, 2.95, 11.685], [9.704, 5.809, 11.247], [2.268, 7.308, 18.674], [6.08, 3.325, 20.385], [2.587, 3.51, 22.507], [4.338, 4.924, 22.993], [2.736, 3.335, 20.426], [9.636, 3.226, 20.419], [4.337, 10.171, 23.006], [6.092, 6.036, 22.712], [6.082, 8.552, 20.414], [9.586, 3.506, 22.511], [0.837, 4.921, 22.993], [2.614, 8.542, 20.32], [9.45, 1.867, 18.821], [2.587, 0.784, 22.71], [9.531, 8.504, 20.404], [4.336, 8.797, 24.478], [0.63, 0.597, 18.998], [7.834, 3.548, 24.466], [4.909, 3.829, 15.25], [4.265, 4.632, 20.826], [9.588, 2.255, 24.095], [2.587, 8.758, 22.523], [4.334, 3.552, 24.464], [0.838, 10.169, 23.006], [6.093, 1.907, 18.827], [6.908, 7.151, 17.952], [4.326, 2.056, 20.688], [0.82, 6.031, 19.337], [3.858, 0.03, 16.911], [7.839, 4.922, 22.996], [0.837, 6.356, 24.524], [6.073, 9.877, 18.892], [4.338, 1.113, 24.523], [6.085, 3.511, 22.509], [6.085, 8.759, 22.523], [0.908, 4.664, 20.906], [7.977, 4.641, 20.87], [0.838, 1.112, 24.525], [0.84, 3.55, 24.464], [9.756, 4.56, 18.912], [2.588, 7.503, 24.102], [8.746, 7.24, 15.575], [7.843, 6.355, 24.526], [9.587, 0.778, 22.715], [6.09, 0.784, 22.712], [0.663, 9.944, 20.754], [1.009, 2.151, 20.302], [6.237, 8.172, 15.425], [0.839, 7.415, 20.796], [9.589, 6.034, 22.708], [9.586, 8.755, 22.521], [4.338, 6.357, 24.522], [7.968, 5.78, 19.071], [7.836, 10.169, 23.008], [6.088, 2.26, 24.093], [6.218, 4.738, 19.029], [4.433, 0.684, 19.148], [6.496, 2.778, 15.843], [7.824, 2.14, 20.649], [2.588, 2.26, 24.092], [7.834, 9.937, 20.858], [2.586, 6.036, 22.708], [9.392, 9.833, 18.836], [9.706, 7.134, 18.802], [7.738, 0.728, 19.16], [7.838, 1.11, 24.528], [9.589, 7.502, 24.102], [0.838, 8.797, 24.478], [6.089, 7.505, 24.104], [4.368, 9.926, 20.868], [7.833, 8.796, 24.48], [7.75, 7.36, 20.487], [1.383, 9.056, 12.934], [2.444, 9.576, 16.134], [0.767, 10.256, 17.078], [7.099, 6.37, 15.991], [8.111, 0.827, 16.707], [3.336, 2.388, 18.443], [1.278, 6.737, 12.82], [5.635, 9.176, 13.759], [4.418, 7.5, 20.174], [6.43, 0.397, 14.637], [5.366, 5.455, 16.483], [4.343, 5.963, 18.532], [1.144, 8.401, 15.272], [9.294, 9.17, 16.647], [2.605, 2.388, 12.471], [1.909, 5.933, 14.886], [7.459, 4.841, 10.083], [2.242, 4.547, 18.647], [9.447, 3.101, 16.842], [2.116, 0.435, 14.309], [3.134, 6.89, 15.821], [2.556, 10.167, 19.057], [3.726, 5.039, 13.775], [1.444, 4.56, 11.5]]}, "structure_after_r2SCAN": {"cell_angstrom": [10.5, 10.5, 30.0], "elements": "O Si O O O O Si O O O Si O O O Si O O Si O Si O Si O O O Si O Si Si O Si Si O O O O Si O O O O O Si O O O O O Si Si Si Si O O O O O O O O Si O O Si Si Si O O Si O Si O O Hf O Hf Hf Hf Hf O Hf O Hf Hf O O Hf O Hf O Hf O Hf O O Hf O O O Hf O Hf O O O O O O O O O O Hf O O O O O O O O O O O Hf Hf Hf O Hf O O Hf O O O O Hf O Hf O Hf O O O Ca U O U O O O U O O O Ca O Ca O U O O Ca O O O O O", "tags": "010100001001101001000101011101000010001111011110110101011011111010010011112211221221121212112222111112212221122121222111122212211112121112222121111111111111111111111111", "positions_angstrom": [[2.121, 7.28, 5.472], [6.712, 8.775, 10.11], [10.264, 1.556, 8.207], [4.156, 9.192, 14.548], [2.691, 8.242, 7.961], [8.355, 8.876, 7.026], [4.831, 10.38, 6.356], [0.05, 10.174, 6.246], [4.422, 0.544, 12.576], [6.27, 8.581, 8.594], [0.687, 0.964, 6.983], [10.241, 9.66, 11.916], [1.409, 2.408, 10.128], [10.127, 7.461, 5.843], [0.916, 6.14, 11.374], [0.096, 8.623, 8.259], [5.405, 4.219, 6.622], [6.176, 5.779, 10.188], [1.073, 3.748, 7.812], [0.381, 2.865, 8.966], [3.674, 9.359, 5.777], [8.906, 4.59, 10.782], [3.021, 3.514, 5.949], [8.81, 2.277, 14.372], [0.8, 4.905, 5.488], [5.305, 5.782, 12.97], [1.34, 2.676, 17.118], [3.412, 1.51, 13.484], [0.868, 6.426, 6.056], [5.241, 5.329, 11.429], [1.425, 3.586, 6.236], [3.498, 0.993, 8.578], [4.831, 1.484, 5.882], [4.603, 10.494, 7.948], [5.626, 9.654, 10.95], [6.742, 6.724, 6.865], [9.913, 8.779, 6.797], [4.023, 2.496, 8.18], [3.514, 0.71, 10.14], [3.168, 8.953, 11.569], [8.502, 1.154, 11.947], [4.339, 2.385, 14.419], [6.857, 8.356, 7.108], [8.5, 3.762, 12.119], [5.734, 7.313, 13.257], [9.722, 3.689, 9.719], [6.377, 4.878, 13.817], [1.055, 6.288, 7.674], [2.613, 3.599, 17.325], [9.118, 2.408, 12.753], [1.317, 7.613, 8.564], [7.577, 1.654, 15.355], [0.813, 2.128, 5.834], [7.736, 9.296, 12.804], [2.126, 0.716, 7.726], [6.695, 7.252, 10.623], [3.252, 4.332, 16.031], [6.137, 9.443, 6.112], [8.105, 9.557, 10.288], [1.371, 7.09, 10.117], [4.083, 10.149, 11.2], [0.22, 2.57, 12.545], [0.727, 5.106, 15.122], [5.452, 5.758, 7.235], [8.756, 10.052, 11.708], [3.242, 7.932, 6.444], [4.287, 6.706, 6.628], [8.4, 5.302, 16.713], [4.372, 2.923, 6.637], [5.309, 5.519, 8.842], [1.472, 3.047, 11.623], [9.803, 5.879, 11.213], [2.526, 7.714, 18.392], [6.367, 3.694, 20.139], [2.875, 3.896, 22.255], [4.625, 5.311, 22.741], [3.018, 3.704, 20.211], [9.916, 3.608, 20.162], [4.624, 10.558, 22.754], [6.379, 6.423, 22.461], [6.359, 8.931, 20.192], [9.874, 3.893, 22.259], [1.124, 5.308, 22.741], [2.88, 8.936, 20.079], [9.715, 2.256, 18.542], [2.874, 1.171, 22.458], [9.816, 8.883, 20.176], [4.624, 9.184, 24.226], [0.896, 0.987, 18.707], [8.121, 3.935, 24.214], [5.191, 3.967, 15.186], [4.532, 5.02, 20.547], [9.876, 2.642, 23.843], [2.874, 9.145, 22.271], [4.621, 3.939, 24.212], [1.126, 10.556, 22.754], [6.364, 2.269, 18.614], [7.303, 7.499, 17.553], [4.606, 2.424, 20.469], [1.094, 6.417, 19.086], [4.134, 0.372, 16.654], [8.127, 5.308, 22.744], [1.124, 6.743, 24.272], [6.34, 10.235, 18.663], [4.625, 1.5, 24.271], [6.372, 3.898, 22.257], [6.372, 9.146, 22.271], [1.188, 5.045, 20.65], [8.284, 5.035, 20.593], [1.125, 1.498, 24.273], [1.128, 3.937, 24.212], [10.055, 4.947, 18.633], [2.875, 7.89, 23.85], [8.985, 7.456, 15.18], [8.13, 6.742, 24.274], [9.874, 1.165, 22.463], [6.377, 1.171, 22.46], [0.992, 10.314, 20.497], [1.289, 2.529, 20.032], [6.656, 8.704, 15.363], [1.118, 7.781, 20.547], [9.876, 6.421, 22.456], [9.873, 9.142, 22.27], [4.625, 6.744, 24.27], [8.256, 6.127, 18.756], [8.123, 10.556, 22.756], [6.375, 2.646, 23.842], [6.502, 5.116, 18.777], [4.717, 1.049, 18.925], [6.738, 2.943, 15.843], [8.119, 2.524, 20.395], [2.876, 2.647, 23.84], [8.115, 10.303, 20.617], [2.874, 6.423, 22.456], [9.697, 10.216, 18.642], [10.011, 7.543, 18.495], [8.018, 1.091, 18.903], [8.125, 1.497, 24.276], [9.876, 7.889, 23.85], [1.125, 9.184, 24.226], [6.377, 7.892, 23.852], [4.612, 10.3, 20.619], [8.12, 9.183, 24.228], [8.018, 7.742, 20.144], [1.491, 9.139, 12.911], [2.748, 9.745, 16.111], [1.021, 10.484, 16.826], [7.351, 6.653, 15.64], [8.296, 0.935, 16.613], [3.673, 2.772, 18.22], [1.367, 6.782, 12.818], [5.923, 9.41, 13.677], [4.699, 7.89, 19.885], [6.655, 0.699, 14.432], [5.67, 5.748, 16.225], [4.606, 6.305, 18.295], [1.446, 8.467, 15.243], [9.512, 9.22, 16.613], [2.751, 2.488, 12.39], [2.196, 6.186, 14.873], [7.534, 4.939, 10.03], [2.459, 4.892, 18.381], [9.805, 3.522, 16.562], [2.365, 0.542, 14.268], [3.46, 7.085, 15.849], [2.835, 10.506, 18.739], [3.901, 5.379, 13.712], [1.582, 4.648, 11.409]]}, "run_times": ["melt and quench of 2 cells with the learned potential PET-MAD, 64 runs (168 atoms): 3,967 to 7,503 s each on 4 vCPUs (AMD EPYC).", "r²SCAN relaxation, 128 runs (168 atoms): 435 to 2,648 s each on 16 vCPUs (AMD EPYC, Intel Xeon).", "HSE06 single point, 4 runs (168 atoms): 721 to 2,052 s each on 16 vCPUs (AMD EPYC, Intel Xeon)."]}